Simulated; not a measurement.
{"step": "Si2H6* → 2 SiH3*", "covered_by": "dmap*, 3 in the cell, or 1.9 a nm²", "abbreviations": {"dmap": "1-dimethylamino-2-propoxide, C5H12NO"}, "face": "NiSi(111)", "about": "Part of a network of reactions for the thermal atomic layer deposition of NiSi on itself. The slab was cut from the crystal at rev-vdW-DF2's lattice (a = 5.156, b = 3.364, c = 5.600 Å), and is 8.2 Å thick, with its lowest 57% of atoms held and Ni and Si outermost. In rev-vdW-DF2 it had the lowest surface energy, by only 1 to 3%, of 39 endings of 9 low-index faces that aren't polar, each in its smallest cell, at chemical potentials midway between those of the film's equilibria with its two neighbouring solids. In rev-vdW-DF2's tests of this slab with Cl, CO and an adatom, a finer k-mesh than the energies' moved an energy of adsorption by up to 0.01 eV (0.8%), a wider cell (where the site was the same) by 0.009 eV (0.7%), and more held layers by 0.03 eV (2.3%), where the percentages are of those energies' mean size.", "method": "Plane-wave PAW DFT in our DFT code. rev-vdW-DF2 made the structures and vibrations, from starts that learned potentials proposed, and r²SCAN+rVV10, optB88-vdW and RPBE are single points on those structures. optB88-vdW is close kin to rev-vdW-DF2, so their agreement shows little. RPBE has no dispersion, so it binds large fragments too weakly, to the slab and to each other. A star marks what is adsorbed. Energies are electronic, with no zero-point energy unless they say so. PET-MAD ran with D3 dispersion. The slab is Ni56Si64, with its lowest 68 atoms held, in a cell of 1.54 nm² by 27.5 Å, with a dipole correction. Its k-mesh is 2×2 shifted for structures and 3×3 shifted for energies, which are extrapolated from a Gaussian smearing of 0.2 eV. Each energy had a search for lower electronic states. rev-vdW-DF2's also tested for a magnet, and the other methods have spin only where it found one. In a bond or a structure the slab's atoms are marked (s) and the layer's (l), and z is from the slab's highest atom under the layer alone. Atoms count as bonded within 1.22 times the sum of their covalent radii plus 0.1 Å, and hollows of different stacking aren't told apart. Wavenumbers are with the slab held still, so by the reduced mass the stretch of a bond to one of its atoms is too low, by up to about half where that atom is much the lighter. The layer is held still too, so the stretch of a heavy atom's bond to one of its light atoms can be several times too low. The layer's copies are spectators, and whatever the equation names is added to them. Every structure has that same count, which stay whole on the slab but are arranged anew, and its energy is taken against the layer alone, as its own search arranged it, which needn't be the lowest way. What is added can squeeze the spectators into the rest of a small cell, which can cost more than on a wide face at this coverage. Only a metal atom that is added, bare or in a complex, may bond to spectators, and not if one of its ligands is their like. Any other bond to one counts as another species, and so as another step. Whether such a layer would form, or last at a process's temperature, isn't tested here. Each reactant and product is at its lowest found, in a cell of its own with the whole layer. But Si2H6* was sought by landing the free molecule, so a lower form may lie behind a barrier. A path may pass through such a form, and the values still count from the given one.", "the_layer_alone_in_rev-vdW-DF2": {"copies_by_their_bonds": {"N to 1 Si; O to 1 Si": 3}}, "search": "The learned potential PET-MAD began 18 scans and 40 guesses with the bonds half made, tried tops in 96 further arrangements of the spectators, and refined the lowest. DFT tried 2 of its lowest paths, and a lower one may exist. Moves between sites, of the spectators too, are taken to be faster than the step.", "known_errors": ["Against 15 barriers of small molecules on Ru, Rh, Ir and NiAl, derived from measurements (three are those of functionals that match molecular beams, one of them RPBE), the mean absolute error was 0.41 eV (46% of the mean size) in rev-vdW-DF2, 0.50 (55%) in r²SCAN+rVV10, 0.35 (39%) in optB88-vdW and 0.16 (18%) in RPBE. On average rev-vdW-DF2 put the 7 from the gas 0.56 eV (77%) too low, the 5 splittings on the surface 0.29 eV (31%) too low and the 3 recombinations 0.28 eV (22%) too high. In rev-vdW-DF2, 29 differences between them of over 0.2 eV (0.87 on average) were 58% off, and 86% had the right sign. So rev-vdW-DF2 missed our pass mark (0.2 eV and 25%, with differences under 50% off and 85% right in sign). RPBE met it. Trends between faces are barely tested. No measured case had a halogen, a precursor or a large ligand, or was on Mo or a silicide.", "That check is of clean faces. Among spectators only two values were checked, water's binding among O on Ru and CO's barrier to burning among O on Rh (with 0.44 of a layer, against the measured 0.5), and the mean absolute error was 0.18 eV (20% of the mean size) in rev-vdW-DF2, 0.33 (37%) in r²SCAN+rVV10, 0.18 (21%) in optB88-vdW and 0.27 (30%) in RPBE. These are too few for a pass.", "A lower arrangement may exist. A fragment that is no step's reactant has seldom had such a start.", "Of 161 random states and tops on covered faces, a search twice as long from another seed found one lower by over 0.1 eV for 29 (18%), by 1.12 eV at most, and only a higher one for 25. It found one for 1 of the 2 that had none.", "In 14 random cases with no spin in the narrower cells, VASP's r²SCAN+rVV10 gave the saddles' heights over their two ends within 0.008 eV of this program's on average (1.0% of their mean size), and 0.04 eV at worst."], "outcome": "The top is a saddle that was converged on DFT's forces, with a negative curvature along its mode. DFT relaxations from its two sides gave the structures before and after it. Those could stop at 0.05 eV/Å, so either may be a shelf and no true minimum.", "top_above_the_reactants_eV": {"covered": {"rev-vdW-DF2": 0.49, "r²SCAN+rVV10": 0.42, "optB88-vdW": 0.55, "RPBE": 0.62, "range": "0.20 eV, 38% of their mean size (0.13 eV without RPBE)"}, "clean": {"rev-vdW-DF2": 0.53, "r²SCAN+rVV10": 0.53, "optB88-vdW": 0.59, "RPBE": 0.62}}, "top_above_the_free_molecule_eV": {"covered": {"rev-vdW-DF2": 0.05, "r²SCAN+rVV10": -0.15, "optB88-vdW": 0.15, "RPBE": 1.09, "range": "1.24 eV, 344% of their mean size (0.30 eV without RPBE)", "signs": "differ"}, "clean": {"rev-vdW-DF2": 0.08, "r²SCAN+rVV10": -0.07, "optB88-vdW": 0.28, "RPBE": 1.0}}, "top_above_the_products_eV": {"covered": {"rev-vdW-DF2": 1.91, "r²SCAN+rVV10": 2.05, "optB88-vdW": 2.09, "RPBE": 1.57, "range": "0.52 eV, 27% of their mean size (0.18 eV without RPBE)"}, "clean": {"rev-vdW-DF2": 1.94, "r²SCAN+rVV10": 2.0, "optB88-vdW": 2.19, "RPBE": 2.18}}, "reaction_energy_eV": {"covered": {"rev-vdW-DF2": -1.42, "r²SCAN+rVV10": -1.63, "optB88-vdW": -1.54, "RPBE": -0.95, "range": "0.68 eV, 49% of their mean size (0.21 eV without RPBE)", "signs": "agree"}, "clean": {"rev-vdW-DF2": -1.41, "r²SCAN+rVV10": -1.47, "optB88-vdW": -1.6, "RPBE": -1.56}}, "rise_of_the_top_from_the_clean_face_eV": {"rev-vdW-DF2": -0.03, "r²SCAN+rVV10": -0.08, "optB88-vdW": -0.13, "RPBE": 0.09, "range": "0.22 eV, of values near zero (0.10 eV without RPBE)", "signs": "differ, but only by RPBE's"}, "entrance": {"about": "A rough estimate of what it costs to get through the layer. PET-MAD pressed the molecule through the layer onto the slab and lifted it off in several ways, and DFT relaxed only the highest point of the lowest one or two, with the height of its centre held and springs that keep its bonds from stretching far, which can raise it. A point whose layer then moved by over 0.8 Å is passed over, so the easiest way in may be lower. It lay 1.9 Å from the slab. That is no saddle, it includes any rearranging of the layer, and the factor has no entropy. The layer moved by up to 0.4 Å in that relaxation, so a point further in may lie higher.", "above_the_free_molecule_eV": {"r²SCAN+rVV10": 0.54, "optB88-vdW": 0.58, "RPBE": 1.82, "signs": "agree"}, "°C": [200, 300, 400], "log10_Boltzmann_factor": {"rev-vdW-DF2": [-6.3, -5.2, -4.4], "r²SCAN+rVV10": [-5.7, -4.7, -4.0], "optB88-vdW": [-6.1, -5.1, -4.3], "RPBE": [-19.4, -16.0, -13.7], "range": [13.7, 11.3, 9.7], "range_without_RPBE": [0.6, 0.5, 0.4]}}, "rates": {"about": "By transition-state theory, at kT/h over the highest in free energy of the top and the two sides, with no tunnelling, diffusion or count of equivalent paths. Where two fragments meet, a constant is per site, and is to be multiplied by both coverages. The adsorbate's atoms vibrate harmonically on a rigid slab, with imaginary modes and those under 50 cm⁻¹ raised to that, which understates the entropy of what is loosely bound. They leave out the layer's own vibrations and the entropy of its arrangements.", "°C": [200, 300, 400], "forward": {"rev-vdW-DF2_zero_point_change_to_the_top_eV": -0.04, "rev-vdW-DF2_prefactor_over_the_top_at_300_°C_per_s": "1.4e+12", "log10_rate_constant_per_s": {"rev-vdW-DF2": [7.3, 8.2, 8.8], "r²SCAN+rVV10": [8.1, 8.8, 9.3], "optB88-vdW": [6.7, 7.6, 8.3], "RPBE": [5.9, 7.0, 7.8], "range": [2.2, 1.8, 1.5], "range_without_RPBE": [1.4, 1.2, 1.0]}}, "backward": {"rev-vdW-DF2_zero_point_change_to_the_top_eV": -0.06, "rev-vdW-DF2_prefactor_over_the_top_at_300_°C_per_s": "1.1e+12", "log10_rate_constant_per_s": {"rev-vdW-DF2": [-7.6, -4.2, -1.8], "r²SCAN+rVV10": [-9.1, -5.4, -2.8], "optB88-vdW": [-9.6, -5.8, -3.1], "RPBE": [-4.0, -1.2, 0.8], "range": [5.6, 4.6, 3.9], "range_without_RPBE": [2.0, 1.6, 1.3]}}, "from_the_gas": {"about": "Of an ideal gas that is trapped at every collision, and then either leaves or takes this step, on 15 sites a nm². It assumes a free way to where the path begins, which may be a ready hole in the layer, so the real chance may be orders of magnitude lower, as by the entrance's factor.", "collisions_per_site_and_s_at_10_Pa": [10000.0, 9300.0, 8600.0], "log10_chance_per_collision_if_the_way_in_is_free": {"rev-vdW-DF2": [-5.4, -5.3, -5.1], "r²SCAN+rVV10": [-3.4, -3.6, -3.7], "optB88-vdW": [-6.5, -6.2, -5.9], "RPBE": [-16.6, -14.5, -13.0], "range": [13.2, 10.9, 9.3], "range_without_RPBE": [3.1, 2.6, 2.2]}}}, "in_rev-vdW-DF2": {"apart": {"Si2H6*": "Si to 2 Ni and 1 Si; H to 1 Ni (×2)", "SiH3*": "Si to 1 Si"}, "along_the_path": {"before": {"eV_against_the_top_on_the_structures_mesh": -0.49, "parting_Si1–Si5_Å": 2.36, "bonded": "Si to 2 Ni and 1 Si; H to 1 Ni (×2)"}, "top": {"eV_against_the_top_on_the_structures_mesh": 0.0, "parting_Si1–Si5_Å": 2.7, "bonded": "Si to 2 Ni and 2 Si; H to 1 Ni (×2); Si to 1 Si"}, "after": {"eV_against_the_top_on_the_structures_mesh": -0.66, "parting_Si1–Si5_Å": 3.25, "bonded": "Si to 2 Ni and 2 Si; H to 1 Ni; Si to 1 Si"}}, "at_the_top": {"bonds_to_the_slab_Å": {"Si1–Ni(s)": [2.25, 2.31], "Si1–Si(s)": [2.59, 2.69], "H3–Ni(s)": [1.63], "H4–Ni(s)": [1.6], "Si5–Si(s)": [2.5]}, "own_bonds_Å": {"Si1–H2": 1.49, "Si1–H3": 1.67, "Si1–H4": 1.66, "Si1–Si5": 2.7, "Si5–H6": 1.5, "Si5–H7": 1.51, "Si5–H8": 1.52}, "bader_charge_e": -0.11, "bader_charges_e": {"Si1": 1.56, "H2": -0.62, "H3": -0.43, "H4": -0.44, "Si5": 1.78, "H6": -0.66, "H7": -0.65, "H8": -0.65}, "work_function_eV": {"the_layer_alone": 2.56, "with_it": 3.14}, "wavenumbers_cm-1": "154i 116 130 228 235 263 280 408 466 486 494 505 701 831 870 942 1016 1199 1393 1573 2001 2037 2073 2146", "to_the_nearest_spectators_Å": ["H2–H(l) 2.07", "H4–O(l) 2.30", "Si5–H(l) 2.88"], "structure_Å": "Si1 0.00 0.00 1.42; H2 0.44 -0.82 2.59; H3 -1.55 -0.54 1.13; H4 1.33 0.99 1.36; Si5 -1.42 2.15 2.24; H6 -2.78 1.54 2.44; H7 -1.61 3.64 2.35; H8 -0.63 1.87 3.50; Ni(s) -1.20 -0.58 -0.46; Si(s) 0.99 -1.38 -0.54; Si(s) -0.89 1.94 -0.20; Ni(s) 1.26 0.85 -0.24; H(l) 1.96 -2.13 2.10; O(l) 2.43 2.98 1.70; H(l) -3.70 3.90 2.24"}}, "notes": ["Some of the clean face's values are from a cell of another width.", "In RPBE the reactant lies above the free molecule at this structure, so barriers and rates from that state mean little there."], "doubts": ["Some of these results are doubtful; see the notes after them."], "notes_on_the_results": {"doubts": ["In rev-vdW-DF2 1 of 4 starts of Si2H6* didn't stay as they were. The lowest of those became SiH3SiH2* + H*, 1.02 eV below the given state, which may be short-lived.", "In rev-vdW-DF2 3 of 5 starts of Si2H6* on the clean face didn't stay as they were. The lowest of those became SiH3SiH2* + H*, 0.91 eV below the given state, which may be short-lived."]}, "run_times": ["a search for a fragment's layers with the learned potential PET-MAD (272 atoms): 9,160 s on 16 vCPUs (AMD EPYC).", "anneals by molecular dynamics, and relaxations with a learned potential, and not DFT (177 atoms): 153 s on one shared H100.", "relaxations with a learned potential, and not DFT (177 atoms): 2 s on one shared H100.", "rev-vdW-DF2 relaxation of a slab in our DFT code, 4 runs (177 atoms): 172 to 348 s each on 16 vCPUs (AMD EPYC).", "rev-vdW-DF2 single point on a slab in our DFT code, with a search for lower electronic states, 4 runs (177 to 185 atoms): 72 to 1,631 s each on 16 vCPUs (AMD EPYC, Intel Xeon).", "a search for a fragment's poses with the learned potential PET-MAD (128 atoms): 842 s on 16 vCPUs (Intel Xeon).", "a search for a step's saddles with the learned potential PET-MAD, 2 runs (128 to 185 atoms): 5,009 to 5,209 s each on 16 vCPUs (AMD EPYC).", "a search for a fragment's poses among spectators with the learned potential PET-MAD (185 atoms): 2,042 s on 16 vCPUs (Intel Xeon).", "rev-vdW-DF2 search for a saddle and its ends in our DFT code, with the learned potential PET-MAD choosing the steps (185 atoms): 1,431 s on 16 vCPUs (AMD EPYC).", "r²SCAN+rVV10 single point on a slab in our DFT code, with a search for lower electronic states, 2 runs (177 to 185 atoms): 308 to 1,168 s each on 16 vCPUs (AMD EPYC, Intel Xeon).", "optB88-vdW single point on a slab in our DFT code, with a search for lower electronic states, 2 runs (177 to 185 atoms): 128 to 201 s each on 16 vCPUs (Intel Xeon).", "RPBE single point on a slab in our DFT code, with a search for lower electronic states, 2 runs (177 to 185 atoms): 108 to 240 s each on 16 vCPUs (Intel Xeon).", "rev-vdW-DF2 force constants of an adsorbate by finite differences in our DFT code, 2 runs (185 atoms): 706 to 719 s each on 16 vCPUs (AMD EPYC, Intel Xeon)."]}